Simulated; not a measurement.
{"formula": "Pd12Bi3Sb", "space_group": "P4/mmm", "property": "Bader charges", "method": {"name": "r²SCAN, with Bader's analysis of the density", "program": "our DFT code", "known_error": "In our tests on over 100 crystals, our DFT code's and VASP's mean charges of an element differed by 0.01 e in the median, and by about 0.3 e at most, in perchlorates, where our DFT code's match a calculation with all the electrons."}, "notes": ["A Bader charge is not an oxidation state: in a salt it's usually smaller, and in an alloy it also counts how the atoms share the space.", "Our own script averages the atoms' charges, and gives any maximum of the density on a bond between two like atoms of a non-metal or metalloid to those atoms.", "Electrons between the atoms, as in an electride, count as an atom's unless the density has a maximum there.", "The values leave out spin–orbit coupling."], "values": {"mean_charges_e": {"Pd": -0.21, "Bi": 0.63, "Sb": 0.62}, "mean_basin_volumes_Å3": {"Pd": 16.5, "Bi": 19.0, "Sb": 17.3}}, "structure": {"cell": {"a": 4.084, "c": 16.333}, "sites": [["Pd", "1a", 0, 0, 0], ["Pd", "1b", 0, 0, 0.5], ["Pd", "2g", 0, 0, 0.2535], ["Pd", "4i", 0, 0.5, 0.1263], ["Pd", "4i", 0, 0.5, 0.3811], ["Bi", "1c", 0.5, 0.5, 0], ["Bi", "2h", 0.5, 0.5, 0.2528], ["Sb", "1d", 0.5, 0.5, 0.5]], "relaxed_in": "r²SCAN", "starting_structure": "a calculated one from the Alexandria database"}, "ground_state": {"method": "r²SCAN", "program": "our DFT code", "energy_above_hull_meV_per_atom": 42, "magnetic_order": "none"}, "run_times": {"this_property": ["Our DFT code, r²SCAN single point with Bader charges (16 atoms, 768 k-points): 15 s on 16 vCPUs (AMD EPYC)."]}}